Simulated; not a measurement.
{"formula": "BaMo2(P2O7)2", "space_group": "C2/c", "property": "surface energy and band edges", "of": {"face": "(0 2 1)", "terminations": ["half a plane of O, with BaMo at 0.23 Å, half a plane of O at 0.46 Å and 2 O at 0.70 Å beneath it as cut", "half a plane of O, with half a plane of O at 0.46 Å, 2 O at 0.70 Å and Mo at 0.94 Å beneath it as cut"]}, "method": {"name": "r²SCAN+U (U = 2.7 eV on Mo) on a slab", "program": "dft"}, "notes": ["The cut isn't flat, but goes round some atoms.", "The slab's two sides differ, so its energy and stress are their means, and any pair of numbers is in the order of the terminations.", "With a U, the d or f electrons at a face may have several states, and no other was sought.", "The slab is bare and stoichiometric. A learned potential (PET-OMat) chose its cut.", "The remaining notes are on the crystal's structure and ground state.", "The gap in r²SCAN+U may be too narrow, but a U on Mo or W can also open a gap in a crystal that is really a metal.", "r²SCAN+U can choose the wrong magnetic order, or give one to a crystal that really has none."], "caution": "Some of these results are doubtful; see the notes after them.", "structure": {"cell": {"a": 10.884, "b": 10.68, "c": 9.871, "beta": 103.68}, "sites": [["Ba", "4c", 0.25, 0.25, 0], ["Mo", "4a", 0, 0, 0], ["Mo", "4e", 0, 0.4507, 0.25], ["P", "8f", 0.055, 0.3086, 0.5588], ["P", "8f", 0.2239, 0.0454, 0.301], ["O", "8f", 0.0154, 0.1783, 0.5937], ["O", "8f", 0.0379, 0.402, 0.9018], ["O", "8f", 0.0632, 0.3193, 0.4093], ["O", "8f", 0.1342, 0.0859, 0.1659], ["O", "8f", 0.1622, 0.0131, 0.4182], ["O", "8f", 0.1851, 0.4405, 0.2125], ["O", "8f", 0.1917, 0.3291, 0.6609]], "relaxed_in": "r²SCAN+U (U = 2.7 eV on Mo)", "starting_structure": "a measured one from the Crystallography Open Database", "slab": {"atoms": 210, "thickness_A": 23.3, "surface_cell": {"a": 10.88, "b": 11.41, "gamma": 74.2}}}, "values": {"mean_surface_energy_J_per_m2": null, "ionisation_energy_eV": null, "electron_affinity_eV": null}, "ground_state": {"method": "r²SCAN+U", "program": "dft", "energy_above_hull_meV_per_atom": 0, "magnetic_order": "ferrimagnetic", "kind_of_order_is_decided_in_this_method": false}, "notes_on_the_results": {"notes": ["Those differ slightly, which adds to the error of any difference between the runs, and can by itself fail a check.", "As cut, the slab has an electric field inside, from a polar cut or from charge that passes between its sides, and it wasn't relaxed. Another termination of this face needn't have one. Such a field tilts a slab's levels, and makes its energy depend on its thickness. So its figures are unreliable, and none is given as a value.", "The cut breaks 7.5 Ba–O (2.80 to 3.12 Å) and 5.9 Mo–O (2.10 to 2.13 Å) bonds per nm², besides 0.8 Ba–O (3.36 Å) contacts, for the two new faces together.", "The remaining notes are on the crystal's structure and ground state.", "The magnetic order is undecided, since the lowest states are too close to rank with confidence.", "The gap depends on the order: in r²SCAN+U and on the same k-points, another state, with opposed spins and no net moment, has a gap that is 0.08 eV wider."], "on_the_method": {"known_error": "None applies, since it gives no value."}}, "run_times": {"this_property": ["The learned potential PET-OMat, first guess at the structure, which DFT may not use (42 atoms): 14 s on 4 vCPUs (AMD EPYC).", "The learned potential PET-OMat, screening and relaxations of candidate slabs, 6 runs: from 11 s (at most 96 atoms) to 9.6 min (at most 96 atoms, 7 faces) on 16 vCPUs, summing to 29 min.", "r²SCAN+U relaxation in a fixed cell, 5 runs (spin-polarised, cell with vacuum): from 2.5 min (84 atoms, 4 k-points, 8 steps) to 15 min (126 atoms, 6 k-points, 10 steps) on 16 vCPUs (AMD EPYC), summing to 41 min.", "r²SCAN+U single point, 20 runs (spin-polarised): from 16 s (42 atoms, 20 k-points) to 51 min (126 atoms, 36 k-points, cell with vacuum) on 16 vCPUs (AMD EPYC), summing to 2.7 h.", "r²SCAN+U single point, 2 runs (210 atoms, 25 k-points, spin-polarised, cell with vacuum): 30 to 32 min each on 32 vCPUs (AMD EPYC).", "r²SCAN+U single point with band energies, 4 runs (spin-polarised): from 18 s (42 atoms, 12 k-points, bands at 1 k-point) to 20 min (126 atoms, 30 k-points, bands at 14 k-points, cell with vacuum) on 16 vCPUs (AMD EPYC), summing to 28 min.", "HSE06 single point, 3 runs (spin-polarised): from 59 s (42 atoms, 12 k-points) to 8.6 min (84 atoms, 4 k-points, cell with vacuum) on 16 vCPUs (AMD EPYC), summing to 16 min.", "PBEsol+U single point (42 atoms, 9 k-points, spin-polarised): 22 s on 4 vCPUs (AMD EPYC).", "HSE06 single point (42 atoms, 12 k-points, spin-polarised): 22 min on 16 vCPUs (Intel Xeon).", "Together these used 113 vCPU-hours.", "These runs were for 5 cuts of its faces together."]}}